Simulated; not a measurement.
{"formula": "SrHI3O9", "space_group": "P2_1/c", "property": "an insulator's band gap by Slater's half-occupation idea, a semilocal stand-in for GW", "method": {"name": "the DFT-1/2 method, starting from the crystal as relaxed in r²SCAN", "program": "VASP 6.6.1; Quantum ESPRESSO 7.5 for the free atoms' tabulated potentials", "run_in": "PBEsol-1/2", "in_general": "Ferreira, Marques and Teles's method (2008) adds to PBEsol the change in an atom's potential on losing half an electron, cut off to give the widest gap. It is self-consistent, without spin–orbit coupling. Against Tran and Blaha's measured gaps (2017), ours average 0.3 eV too wide for 32 semiconductors (at worst 1.0), and too narrow for five wide-gap oxides (0.5), seven wide-gap halides (1.0), and copper(I) oxide and halides (0.9). Quantum ESPRESSO's atomic code gives that change in the potential, and VASP the levels. Our own scripts trim the change, add it to the PAW data, choose the shells and radii, and find the band edges.", "caveats": ["Its base functional and its rule for d shells were kept here partly because the alternatives overshot measured gaps further, and this crystal may have been among those compared."]}, "values": {"band_gap_in_PBEsol-1/2_in_eV": 4.53, "excess_of_the_least_direct_gap_over_the_band_gap_in_PBEsol-1/2_in_eV": 0}, "structure": {"cell": {"a": 7.085, "b": 16.1, "c": 7.385, "beta": 93.13}, "sites": [["Sr", "4e", 0.2401, 0.0437, 0.376], ["H", "4e", 0.0545, 0.63, 0.8138], ["I", "4e", 0.1515, 0.2307, 0.0324], ["I", "4e", 0.2667, 0.5256, 0.3772], ["I", "4e", 0.3814, 0.6859, 0.8641], ["O", "4e", 0.1147, 0.5144, 0.1736], ["O", "4e", 0.1401, 0.1849, 0.259], ["O", "4e", 0.1528, 0.1628, 0.6152], ["O", "4e", 0.1764, 0.0547, 0.0191], ["O", "4e", 0.1785, 0.6114, 0.769], ["O", "4e", 0.2198, 0.7455, 0.4695], ["O", "4e", 0.4094, 0.2213, 0.0129], ["O", "4e", 0.4459, 0.615, 0.0454], ["O", "4e", 0.478, 0.0245, 0.8011]], "relaxed_in": "r²SCAN", "starting_structure": "a calculated one from the Open Quantum Materials Database"}, "notes_on_the_results": {"notes": ["Band gap in PBEsol-1/2, by VASP, on the structure that r²SCAN gave: 4.53 eV, direct, at the zone-boundary point k = (0.5, 0, 0). Here k is in the reciprocal axes of the conventional cell.", "In plain PBEsol, the valence top's projection on the atoms' orbitals is 81% O p. Half an electron was taken from O 2p.", "The radius was scanned on a coarser k-mesh, where plain PBEsol gives a gap of 3.24 eV. With O 2p's potential cut off at 1.24, 1.45 and 1.70 Å, the gap is 4.47, 4.49 and 4.13 eV, so 1.35 Å was taken, at the peak of a curve through those.", "With the correction, the projection is 74% O p, 13% I p and 10% I s at the valence top, and 56% I p and 22% O p at the conduction bottom.", "Band gap in r²SCAN itself, by our DFT code in the ground state: 3.70 eV, direct, at the zone-boundary point k = (0.5, 0, 0)."]}, "run_times": {"this_calculation": ["VASP, PBEsol-1/2 ground state and band-edge search, with the coarser runs that choose the correction (56 atoms, 12 k-points): 2.4 h on 16 vCPUs (AMD EPYC)."]}}